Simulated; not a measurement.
{"formula": "ZrS3", "space_group": "Cmcm", "property": "band gap under pressure", "method": {"name": "r²SCAN+rVV10, from cells of slightly less and more volume with the shape and atoms relaxed, at 0 K", "program": "dft", "known_error": "In our tests of r²SCAN on nine mostly stiff crystals without moments, the gap's dE/d ln V was on average 1.0 eV from the measured one and its dE/dP 7 meV per GPa, though a soft crystal's error per GPa can be many times that."}, "notes": ["Its molecules, chains or layers are only weakly bound to one another, so the modulus, and any slope per GPa, is rough.", "The remaining notes are on the crystal's structure and ground state.", "The gap in r²SCAN+rVV10 is typically 20 to 30% too narrow, by our tests."], "caution": "Some of these results are doubtful; see the notes after them.", "values": {"gap_slope_with_pressure_meV_per_GPa": -70.8, "gap_slope_with_log_volume_eV": 2.48, "least_direct_gap_slope_with_log_volume_eV": 2.44, "hydrostatic_bulk_modulus_GPa": 35.0}, "structure": {"cell": {"a": 5.144, "b": 18.237, "c": 3.637}, "sites": [["Zr", "4c", 0, 0.1742, 0.25], ["S", "4c", 0, 0.7233, 0.25], ["S", "8g", 0.2015, 0.9118, 0.25]], "relaxed_in": "r²SCAN+rVV10", "starting_structure": "a calculated one from the Alexandria database"}, "ground_state": {"method": "r²SCAN+rVV10", "program": "dft", "energy_above_hull_meV_per_atom": 7, "band_gap_eV": 1.26, "magnetic_order": "none"}, "notes_on_the_results": {"notes": ["With 2% less and more volume (steps of 0.02 in ln V), and the shape and atoms relaxed, the pressure changes by +0.78 and −0.62 GPa, which is a bulk modulus of 35.0 GPa. Each 1% of volume changes a by 0.25%, b by 0.63% and c by 0.12%.", "The r²SCAN+rVV10 gap changes by −53 meV when squeezed and by +46 meV when stretched, so dE/d ln V is 2.48 eV and dE/dP is −70.8 meV per GPa.", "The least direct gap changes by −51 meV when squeezed and by +46 meV when stretched, so its dE/d ln V is 2.44 eV and its dE/dP is −69.8 meV per GPa.", "In this method a strain lowers the structure's energy, so it is mechanically unstable, and these results are for it with its symmetry kept.", "The remaining notes are on the crystal's structure and ground state.", "The crystal lies 7 meV per atom above another structure of this formula, one from the Materials Project in space group P2_1/m."]}, "run_times": {"this_property": ["r²SCAN+rVV10 relaxation in a fixed cell, 8 runs (8 atoms, 200 k-points): from 4 s (1 step) to 10 s (5 steps) on 16 vCPUs (AMD EPYC), summing to 56 s.", "r²SCAN+rVV10 single point with band energies, 3 runs (8 atoms, 60 k-points): from 5 s (bands at 28 k-points) to 8 s (bands at 44 k-points) on 4 vCPUs (AMD EPYC), summing to 20 s.", "Together these used 16 vCPU-minutes."]}}